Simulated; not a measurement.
{"formula": "PdVSe4", "space_group": "C2/m", "property": "plasma frequency and Fermi velocity", "method": {"name": "r²SCAN+rVV10", "program": "The DFT code and BoltzTraP2 26.3.1", "known_error": "In our tests on 28 metals, its plasma frequencies missed the measured ones by 13% in the median and were mostly too high, most of all in the magnets Fe and FeSn, at 1.7 and 2.6 times the measured."}, "notes": ["BoltzTraP2 interpolated the bands from 620 irreducible k-points. The sums over the Fermi surface are at 300 K, without spin–orbit coupling. The plasma frequency is Drude's, unscreened. All electrons are taken to have one mean free path λ, which isn't calculated. Correlations that make electrons heavier are left out.", "These are the figures of the magnetic order that is given, and can change much with that order.", "The remaining notes are on the crystal's structure and ground state.", "Without a U, r²SCAN+rVV10 can turn an insulating sulfide or selenide with moments into a metal, as r²SCAN did GaV₄S₈ in our tests, though most such metals had no gap in HSE06 either.", "r²SCAN+rVV10 can give a metal moments that are too large, or that the real one lacks, and can choose the wrong order."], "values": {"plasma_frequency_eV": 2.04, "rms_fermi_velocity_1e5_m_per_s": 2.99, "resistivity_times_mean_free_path_1e-16_ohm_m2": 37.9, "lowest_plasma_frequency_eV": 1.38, "highest_plasma_frequency_eV": 2.45, "resistivity_times_mean_free_path_along_best_axis_1e-16_ohm_m2": 25.3, "resistivity_times_mean_free_path_along_worst_axis_1e-16_ohm_m2": 78.6}, "structure": {"cell": {"a": 12.733, "b": 3.539, "c": 6.325, "beta": 120.18}, "sites": [["Pd", "2a", 0, 0, 0], ["V", "2d", 0, 0.5, 0.5], ["Se", "4i", 0.1281, 0, 0.4613], ["Se", "4i", 0.3706, 0, 0.04]], "relaxed_in": "r²SCAN+rVV10", "starting_structure": "a calculated one from the Alexandria database"}, "ground_state": {"method": "r²SCAN+rVV10", "program": "dft", "energy_above_hull_meV_per_atom": 52, "magnetic_order": "antiferromagnetic"}, "notes_on_the_results": {"notes": ["The plasma frequency is 2.45 eV at 12° from c, 2.13 along b and 1.38 at 12° from the normal to the bc plane, with a root mean square of 2.04. On their own k-mesh, these sums have 0.36 states per eV and atom at the Fermi level.", "The resistivity times λ is 25.3 × 10⁻¹⁶ Ω m² at 11° from c, 37.3 along b and 78.6 at 11° from the normal to the bc plane, with a harmonic mean of 37.9."]}, "run_times": {"this_property": ["r²SCAN+rVV10 single point with band energies, 6 runs (12 atoms, 384 k-points, spin-polarised): from 44 s (bands at 88 k-points) to 97 s (bands at 242 k-points) on 16 vCPUs, summing to 6.6 min.", "BoltzTraP2, band interpolation and Boltzmann transport, 3 runs (12 atoms): from 3 s (14 bands, 88 irreducible k-points) to 4 s (16 bands, 620 irreducible k-points) on 4 vCPUs (AMD EPYC), summing to 10 s.", "Together these used 1.8 vCPU-hours."]}}